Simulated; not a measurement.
{"formula": "NaHg2TcO4", "space_group": "I-4m2", "property": "electric field gradients and quadrupole couplings", "method": {"name": "r²SCAN+rVV10", "program": "dft", "known_error": "These runs use's own PAW data, which differ from the ground state's."}, "notes": ["The gradients are for atoms at rest. Vzz is the tensor's principal value of largest size. A coupling is the size of eQVzz/h, for the isotope's tabulated quadrupole moment Q (Stone, IAEA, INDC(NDS)-0833, 2021). A site's number counts its element's sites in the structure's order.", "Spin–orbit coupling is left out, which can move the gradients at and beside Hg. In our tests it moved some heavy elements' by next to nothing, and Bi's in Bi₂Se₃ by over half.", "The remaining notes are on the crystal's structure and ground state.", "The gap in r²SCAN+rVV10 is typically 20 to 30% too narrow, by our tests."], "values": {"sites": {"Na": {"Vzz_1e21_V_per_m2": 0.75, "asymmetry": 0.0, "isotope": "23Na", "quadrupole_coupling_size_MHz": 1.88, "highest_NQR_line_MHz": 0.939}, "Hg1": {"Vzz_1e21_V_per_m2": 0.1, "asymmetry": 0.0, "Vzz_axis": "along c", "isotope": "201Hg", "quadrupole_coupling_size_MHz": 0.94, "highest_NQR_line_MHz": 0.47}, "Hg2": {"Vzz_1e21_V_per_m2": -1.3, "asymmetry": 0.0, "Vzz_axis": "along c", "isotope": "201Hg", "quadrupole_coupling_size_MHz": 12.2, "highest_NQR_line_MHz": 6.1}, "Tc": {"Vzz_1e21_V_per_m2": -0.73, "asymmetry": 0.0, "isotope": "99Tc", "quadrupole_coupling_size_MHz": 2.28, "highest_NQR_line_MHz": 0.38}, "O": {"Vzz_1e21_V_per_m2": 2.95, "asymmetry": 0.03, "isotope": "17O", "quadrupole_coupling_size_MHz": 1.83, "highest_NQR_line_MHz": 0.548}}}, "structure": {"cell": {"a": 6.585, "c": 8.332}, "sites": [["Na", "2a", 0, 0, 0], ["Hg", "2b", 0, 0, 0.5], ["Hg", "2c", 0, 0.5, 0.25], ["Tc", "2d", 0, 0.5, 0.75], ["O", "8i", 0.2886, 0, 0.131]], "relaxed_in": "r²SCAN+rVV10", "starting_structure": "a calculated one from the Alexandria database"}, "ground_state": {"method": "r²SCAN+rVV10", "program": "dft", "energy_above_hull_meV_per_atom": 122, "magnetic_order": "none"}, "notes_on_the_results": {"notes": ["We haven't compared a gradient at Hg1 and Hg2 with measurement, so the known error doesn't cover it."]}, "run_times": {"this_property": ["r²SCAN+rVV10 single point with electric field gradients (8 atoms, 192 k-points): 32 s on 4 vCPUs (Intel Xeon)."]}}